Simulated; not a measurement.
{"formula": "NiSbAsO6", "space_group": "P-31c", "property": "Bader charges", "method": {"name": "r²SCAN+U (U = 2.4 eV on Ni), with Bader's analysis of the density", "program": "our DFT code", "known_error": "In our tests on over 100 crystals, our DFT code's and VASP's mean charges of an element differed by 0.01 e in the median, and by about 0.3 e at most, in perchlorates, where our DFT code's match a calculation with all the electrons."}, "notes": ["A Bader charge is not an oxidation state: in a salt it's usually smaller, and in an alloy it also counts how the atoms share the space.", "Our own script averages the atoms' charges, and gives any maximum of the density on a bond between two like atoms of a non-metal or metalloid to those atoms.", "The values leave out spin–orbit coupling.", "The remaining notes are on the crystal's structure and ground state.", "In our tests on oxides of divalent Mn or Ni, the gap in r²SCAN with a U was mostly too narrow, by up to 1.8 eV.", "r²SCAN+U can choose the wrong magnetic order, or give one to a crystal that really has none."], "values": {"mean_charges_e": {"Ni": 1.44, "Sb": 3.07, "As": 2.86, "O": -1.23}, "mean_basin_volumes_Å3": {"Ni": 9.5, "Sb": 8.9, "As": 5.8, "O": 11.8}}, "structure": {"cell": {"a": 4.982, "c": 8.853}, "sites": [["Ni", "2b", 0, 0, 0], ["Sb", "2c", "1/3", "2/3", 0.25], ["As", "2d", "2/3", "1/3", 0.25], ["O", "12i", 0.0215, 0.3665, 0.6335]], "relaxed_in": "r²SCAN+U (U = 2.4 eV on Ni)", "starting_structure": "a calculated one from the Alexandria database"}, "ground_state": {"method": "r²SCAN+U", "program": "our DFT code", "energy_above_hull_meV_per_atom": 63, "magnetic_order": "antiferromagnetic"}, "run_times": {"this_property": ["Our DFT code, r²SCAN+U single point with Bader charges (18 atoms, 320 k-points, spin-polarised): 28 s on 16 vCPUs (AMD EPYC)."]}}